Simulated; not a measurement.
{"formula": "C14H32Cl8Fe2N4O6", "space_group": "P-1", "property": "relaxed structure and formation energy", "method": {"name": "r²SCAN+rVV10", "program": "dft", "known_error": "On molecular and organic crystals with hydrogen in our tests, none with a Hubbard U, it put 14 formation energies 0.1 eV per atom below their measured enthalpies, and made volumes 5% too small, on average. Its competing phases and elements may have used any of our builds. Put on one zero, their energies agreed within 0.13 meV per atom in nine of ten, but about one magnetic run in fifty ended in another state."}, "notes": ["The hull is built from a list of measured and predicted phases of these elements, in the same method. Most of those were relaxed by a learned potential and then loosely by DFT, which in a few left the potential's cell as it was.", "In our tests the cohesive energies of 22 transition metals missed by 0.4 eV per atom on average, and a compound carries its elements' errors in proportion.", "The formation energy leaves out zero-point energy, which matters with so much hydrogen, and in our tests those of compounds rich in N–H bonds lay 0.06 to 0.19 eV per atom below their measured enthalpies.", "The cohesive energy is relative to free atoms, and not to free molecules.", "An organic compound can lie far above the hull and still keep, since its bonds change only over high barriers.", "The groups are judged by their atoms' distances, and leave out bonds to metals.", "A label such as N1 counts that element's sites, in the structure's order.", "Our list of phases has no other structure of this formula, so none was compared.", "Its gap is called direct or indirect in the zone of the magnetic cell, which is twice as large as the crystal's primitive cell and folds its bands.", "Without a U, the gap in r²SCAN+rVV10 of a compound with moments on an open d shell can be several times too narrow.", "r²SCAN+rVV10 can choose the wrong magnetic order, or give one to a crystal that really has none."], "values": {"formation_energy_eV_per_atom": -0.536, "energy_above_hull_meV_per_atom": 143, "cohesive_energy_eV_per_atom": 4.16, "band_gap_eV": 1.78, "gap_is_direct": true, "least_direct_gap_eV": 1.78, "density_g_per_cm3": 1.84, "volume_Å3_per_atom": 10.21, "magnetic_order": "antiferromagnetic", "kind_of_order_is_decided_in_this_method": true, "net_moment_μB_per_formula_unit": 0.0, "covalent_groups_of_non_metals_per_formula_unit": {"C6H14N2": 2, "H2O": 2, "C2O4": 1}, "dimensions_of_bonding": 0, "is_polar": false, "nearest_neighbours_Å": {"H–O": 0.97, "N–H": 1.03, "H–C": 1.09, "C–O": 1.25, "Fe–O": 2.12, "Fe–Cl": 2.29, "H–Cl": 2.29}, "neighbours": {"N1 and N2": "1 H at 1.03 to 1.05 Å and 3 C at 1.49 to 1.50 Å", "H1": "1 O at 0.97 Å, facing 1 Cl at 2.29 Å (O–H···Cl 165°)", "H2, H3, H5, H6, H7, H9, H10, H11, H13, H14, H15 and H16": "1 C at 1.09 Å", "H4": "1 N at 1.05 Å, facing 1 O at 1.67 Å (N–H···O 158°)", "H8": "1 O at 0.98 Å, facing 1 O at 1.79 Å (O–H···O 170°)", "H12": "1 N at 1.03 Å, facing 1 Cl at 2.39 Å (N–H···Cl 133°)", "Fe": "2 O at 2.12 and 2.17 Å and 4 Cl (1 at 2.29, 2 at 2.33 and 1 at 2.40 Å) [FeO₂Cl₄ octahedron, angles 77 to 102°]", "C1, C2, C3, C4, C5 and C6": "2 H at 1.09 Å (109 to 110° apart), 1 N at 1.49 to 1.50 Å and 1 C at 1.53 Å (N–C–C 108 to 109°)", "C7": "2 O at 1.25 and 1.26 Å (126° apart) and 1 C at 1.53 Å", "O1": "2 H at 0.97 and 0.98 Å (105° apart)", "O2 and O3": "1 C at 1.25 to 1.26 Å and 1 Fe at 2.12 to 2.17 Å (C–O–Fe 113 to 116°)", "Cl1": "1 H at 2.29 Å (bonded to another atom) and 1 Fe at 2.33 Å", "Cl2, Cl3 and Cl4": "1 Fe at 2.29 to 2.40 Å"}, "lowest_mixture_of_other_formulas": [{"formula": "NH4Cl", "space_group": "P-43m", "share_of_atoms": 0.364, "formation_energy_eV_per_atom": -0.706, "structure_is_from": "the Materials Project"}, {"formula": "FeCl2·4H2O", "space_group": "P2_1/c", "share_of_atoms": 0.227, "formation_energy_eV_per_atom": -1.102, "structure_is_from": "Alexandria"}, {"formula": "C", "share_of_atoms": 0.197}, {"formula": "FeCl2·2H2O", "space_group": "C2/m", "share_of_atoms": 0.136, "formation_energy_eV_per_atom": -1.12, "structure_is_from": "the Materials Project"}, {"formula": "CH4", "space_group": "I-43m", "share_of_atoms": 0.076, "formation_energy_eV_per_atom": -0.258, "structure_is_from": "the Materials Project"}], "energy_above_that_mixture_meV_per_atom": 143}, "structure": {"cell": {"a": 7.321, "b": 8.849, "c": 10.93, "alpha": 78.7, "beta": 76.2, "gamma": 88.97}, "sites": [["N", "2i", 0.0934, 0.2463, 0.3609], ["N", "2i", 0.1925, 0.2131, 0.1344], ["H", "2i", -0.0144, 0.2306, 0.6756], ["H", "2i", -0.0258, 0.4491, 0.2852], ["H", "2i", -0.0078, 0.031, 0.1726], ["H", "2i", 0.0465, 0.255, 0.4581], ["H", "2i", 0.1171, 0.4402, 0.0704], ["H", "2i", 0.0957, 0.7803, 0.8604], ["H", "2i", 0.0517, 0.9643, 0.6088], ["H", "2i", 0.1889, 0.7273, 0.3796], ["H", "2i", 0.189, 0.7983, 0.6375], ["H", "2i", 0.2055, 0.4735, 0.3055], ["H", "2i", 0.2615, 0.0619, 0.4163], ["H", "2i", 0.2367, 0.2009, 0.0401], ["H", "2i", 0.3447, 0.4216, 0.1019], ["H", "2i", 0.3073, 0.0066, 0.2096], ["H", "2i", 0.3818, 0.243, 0.3552], ["H", "2i", 0.4669, 0.1677, 0.1559], ["Fe", "2i", 0.3658, 0.3169, 0.7435], ["C", "2i", 0.0037, 0.8522, 0.8101], ["C", "2i", 0.053, 0.8495, 0.6663], ["C", "2i", 0.1138, 0.4016, 0.2743], ["C", "2i", 0.1981, 0.3818, 0.1362], ["C", "2i", 0.2763, 0.1661, 0.3427], ["C", "2i", 0.3246, 0.1288, 0.2081], ["C", "2i", 0.3989, 0.5102, 0.4923], ["O", "2i", 0.0768, 0.7897, 0.3891], ["O", "2i", 0.2704, 0.4368, 0.5784], ["O", "2i", 0.3804, 0.6003, 0.3918], ["Cl", "2i", 0.0599, 0.2526, 0.8636], ["Cl", "2i", 0.3465, 0.5669, 0.7989], ["Cl", "2i", 0.3891, 0.1007, 0.6492], ["Cl", "2i", 0.4628, 0.7732, 0.1091]], "relaxed_in": "r²SCAN+rVV10", "before_relaxation": {"source": "a measured one from the Crystallography Open Database", "space_group": "P-1", "cell": {"a": 7.364, "b": 9.038, "c": 11.408, "alpha": 78.37, "beta": 73.04, "gamma": 89.24}, "sites": [["N", "2i", 0.084, 0.2433, 0.3477], ["N", "2i", 0.1911, 0.219, 0.1264], ["H", "2i", 0.0055, 0.2419, 0.6308], ["H", "2i", 0.0056, 0.4458, 0.2836], ["H", "2i", 0.0087, 0.0414, 0.1842], ["H", "2i", 0.0456, 0.249, 0.4261], ["H", "2i", 0.087, 0.4268, 0.0848], ["H", "2i", 0.0883, 0.8047, 0.8541], ["H", "2i", 0.0898, 0.937, 0.6199], ["H", "2i", 0.1616, 0.7367, 0.3797], ["H", "2i", 0.1826, 0.7882, 0.6619], ["H", "2i", 0.2099, 0.4495, 0.2837], ["H", "2i", 0.2244, 0.0628, 0.3781], ["H", "2i", 0.2293, 0.2181, 0.049], ["H", "2i", 0.2854, 0.4222, 0.0906], ["H", "2i", 0.323, 0.0514, 0.1853], ["H", "2i", 0.352, 0.2153, 0.3415], ["H", "2i", 0.4517, 0.203, 0.1463], ["Fe", "2i", 0.376, 0.3212, 0.7394], ["C", "2i", 0.003, 0.8553, 0.8137], ["C", "2i", 0.0672, 0.8412, 0.6783], ["C", "2i", 0.1208, 0.3977, 0.2657], ["C", "2i", 0.1843, 0.3829, 0.1313], ["C", "2i", 0.2621, 0.1584, 0.3263], ["C", "2i", 0.3296, 0.1459, 0.1909], ["C", "2i", 0.3967, 0.5047, 0.4976], ["O", "2i", 0.0557, 0.7816, 0.4017], ["O", "2i", 0.2721, 0.4349, 0.5907], ["O", "2i", 0.3718, 0.5818, 0.3996], ["Cl", "2i", 0.0719, 0.244, 0.8641], ["Cl", "2i", 0.3487, 0.559, 0.8035], ["Cl", "2i", 0.4145, 0.1147, 0.6404], ["Cl", "2i", 0.4504, 0.7697, 0.1262]]}}, "measured": ["The calculation began from the structure of COD 4323813 (Inorganic Chemistry, 1996, doi:10.1021/ic9513043)."], "notes_on_the_results": {"notes": ["DFT reaches this structure both by itself and after a learned potential has taken the relaxation's first steps. No distortion of lower symmetry was looked for, except any that an order of spins or orbitals brings, so the crystal may be unstable against one.", "Its volume ends 5% smaller than in the measured structure from which it began. The calculation leaves out thermal and zero-point expansion.", "The strongest bonds, judged by their lengths, form separate C₆H₁₄N₂, Fe₂C₂O₄Cl₈ and H₂O groups, and the shortest contact between those is H–O at 1.67 Å. Between atoms other than H it is N–O at 2.68 Å.", "The formation energy is relative to N₂ molecules, H₂ molecules, ferromagnetic bcc Fe, graphite, O₂ molecules and Cl₂ molecules."]}, "run_times": {"relaxation_and_ground_state": ["The learned potential PET-OMat, first guess at the structure, which DFT may not use (66 atoms): 39 s on 4 vCPUs (Intel Xeon).", "r²SCAN+rVV10 single point, 25 runs: from 11 s (66 atoms, 12 k-points, light settings) to 31 s (132 atoms, 6 k-points, spin-polarised, light settings) on 16 vCPUs, summing to 6.8 min.", "r²SCAN+rVV10 relaxation, 6 runs (spin-polarised): from 37 s (66 atoms, 18 k-points, 2 steps) to 1.7 min (132 atoms, 36 k-points, 6 steps) on 16 vCPUs, summing to 6.6 min.", "r²SCAN+rVV10 single point with band energies, 2 runs (132 atoms, 36 k-points, spin-polarised): 2.9 min (bands at 45 k-points) and 4.7 min (bands at 78 k-points) on 16 vCPUs (AMD EPYC).", "Together these used 5.6 vCPU-hours."]}}